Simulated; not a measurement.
{"formula": "Hf2Se3", "space_group": "R-3", "property": "band gap", "method": {"name": "HSE06, without phonons or spin–orbit coupling", "program": "dft", "known_error": "In our tests HSE06 closed several narrow gaps, of up to 0.3 eV, and an optical one of 0.75 eV. A zero can also be false where the real crystal has a lower symmetry."}, "notes": ["The calculation keeps the crystal's symmetry, so it could miss a gap that needs orbitals or charges to order, or atoms to pair."], "structure": {"cell": {"a": 6.486, "c": 18.875}, "sites": [["Hf", "3a", 0, 0, 0], ["Hf", "3b", 0, 0, 0.5], ["Hf", "6c", 0, 0, 0.1648], ["Se", "18f", 0.0011, 0.3409, 0.0809]], "relaxed_in": "r²SCAN", "starting_structure": "a guess, made by putting other elements into another crystal's structure, and relaxing or resizing it with learned potentials"}, "values": {"band_gap_eV": 0.0}, "ground_state": {"method": "r²SCAN", "program": "dft", "energy_above_hull_meV_per_atom": 33, "band_gap_eV": 0.0, "band_gap_with_spin_orbit_eV": 0.0, "magnetic_order": "none"}, "notes_on_the_results": {"notes": ["The remaining notes are on the crystal's structure and ground state.", "Another structure of this formula, one from the Materials Project in space group Cc, lies 15 meV per atom below the crystal."]}, "run_times": {"this_property": ["HSE06 single point with band energies (10 atoms, 81 k-points, bands at 3 k-points): 40 s on 16 vCPUs (AMD EPYC)."]}}